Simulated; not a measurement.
{"formula": "Ba2Ru3O10", "space_group": "C2/m", "property": "orbital make-up of the electronic states", "method": {"name": "r²SCAN, with Löwdin's projections of the states", "program": "our DFT code", "known_error": "In our tests on 61 crystals, our DFT code and VASP agreed within 0.05 eV on a centre and 1 point on a share nine times in ten, but another choice of orbitals often changes a share by 10 to 60% of itself, and typically moves a centre by 0.1 eV, or by 0.3 for an early metal's d and 0.7 for a metal's p."}, "notes": ["Our DFT code projects the states on free atoms' orbitals, made orthogonal by Löwdin's method, and our own script averages over energy, so counts and shares are approximate.", "A shell's centre is the mean energy of the middle 80% of its filled states, over all its element's atoms, and its marks are the means around their 10% and 90% points. Its count includes its share of the bonds, so a formally empty shell has one too.", "What a shell has below the lowest energy that is counted, as in the 2s bands of N, O and F, is left out, so its count can be short.", "Energies are from the Fermi level, and states are counted down to −12 eV, or −17 for Ba 5p. A shell may have gaps between its marks, so its centre is a mean and needn't be a level. Weight in a distant band can pull a mark far out, and the centre too.", "Densities of states are of both spins, and are converged to about 5%, except beside narrow peaks and in dips. Those at the Fermi level are averaged over about 0.1 eV, so beside a steep edge they take in its tail.", "The rest of the states lies in shells that aren't named, such as most elements' outer s, or in no orbital, as between the atoms. Most metals' empty p shells aren't projected on, so their neighbours' counts and shares take in part of that weight.", "The empty d shell of Ba is projected on for the shares, and not for the counts.", "The d shell of Ba is wide enough to take in part of the neighbours' states, so its weight at the Fermi level can be too high.", "These states are calculated without spin–orbit coupling, which would split Ba 5p.", "The remaining notes are on the crystal's structure and ground state.", "Without a U, r²SCAN can turn an insulating oxide or halide with moments into a metal.", "r²SCAN can give a metal moments that are too large, or that the real one lacks, and can choose the wrong order."], "caution": "The crystal's structure or ground state is in some doubt; see the notes after the results.", "values": {"filled_shells": {"Ba 5p": {"electrons_per_atom": 5.9, "centre_eV": -11.21, "lower_mark_eV": -11.5, "upper_mark_eV": -9.7}, "Ru 4d": {"electrons_per_atom": 5.6, "centre_eV": -4.61, "lower_mark_eV": -7.1, "upper_mark_eV": -0.6}, "O 2p": {"electrons_per_atom": 4.9, "centre_eV": -3.49, "lower_mark_eV": -6.6, "upper_mark_eV": -1.2}}, "states_at_the_fermi_level_per_eV_per_atom": 0.32, "mean_states_per_eV_per_atom_in_ranges_from_the_fermi_level": {"−1.5 to 0 eV": 0.43, "−0.3 to 0 eV": 0.45, "0 to 0.3 eV": 0.11, "0 to 1.5 eV": 0.4}, "shares_at_the_fermi_level_percent": {"O 2p": 54, "Ru 4d": 42, "Ba 5d": 2, "the rest": 2}, "states_at_the_fermi_level_per_eV_per_atom_of_its_element": {"Ba 5d": 0.043, "Ru 4d": 0.67, "O 2p": 0.26}}, "structure": {"cell": {"a": 18.344, "b": 5.856, "c": 7.826, "beta": 112.14}, "sites": [["Ba", "4i", 0.1117, 0, 0.7279], ["Ba", "4i", 0.2133, 0, 0.2988], ["Ru", "4g", 0, 0.2603, 0], ["Ru", "4i", 0.3189, 0, 0.9822], ["Ru", "4i", 0.4184, 0, 0.5259], ["O", "4e", 0.25, 0.25, 0], ["O", "4h", 0, 0.2951, 0.5], ["O", "4i", 0.0198, 0, 0.1616], ["O", "4i", 0.269, 0, 0.7324], ["O", "4i", 0.3633, 0, 0.2625], ["O", "4i", 0.4747, 0, 0.8042], ["O", "8j", 0.1082, 0.2657, 0.0191], ["O", "8j", 0.1367, 0.2599, 0.4566]], "relaxed_in": "r²SCAN", "starting_structure": "a calculated one from the Alexandria database"}, "ground_state": {"method": "r²SCAN", "program": "our DFT code", "energy_above_hull_meV_per_atom": 24, "magnetic_order": "ferrimagnetic"}, "notes_on_the_results": {"notes": ["Within 1.5 eV of the Fermi level the density of states, per eV and atom and averaged over about 0.1 eV, is highest (0.87) at +1.10 eV. Within 1.5 eV of the Fermi level it is lowest (0.049) at +0.20 eV.", "The remaining notes are on the crystal's structure and ground state.", "In its magnetic order, a distortion strains the crystal by up to 0.5% and shifts atoms by up to 0.08 Å, which is averaged out in the structure that is given.", "The ground state leaves out spin–orbit coupling, which is strong on Ru, and can change or remove the moments, and with them the order and any gap."]}, "run_times": {"this_property": ["Our DFT code, r²SCAN single point with density of states, 2 runs (60 atoms, 100 k-points, 448-point k-mesh for the density of states, spin-polarised): 31 min each on 16 vCPUs (AMD EPYC).", "Of these, the runs added for the analysis of the shells (methods run: r²SCAN) used 8.2 vCPU-hours.", "Of these, the runs added for the analysis of the Fermi level (methods run: r²SCAN) used 8.1 vCPU-hours.", "A calculation may also rest on runs that weren't added for it."]}}